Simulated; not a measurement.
{"formula": "PdCuGa", "space_group": "C2/m", "property": "orbital make-up of the electronic states", "method": {"name": "r²SCAN, with Löwdin's projections of the states", "program": "our DFT code", "known_error": "In our tests on 61 crystals, our DFT code and VASP agreed within 0.05 eV on a centre and 1 point on a share nine times in ten, but another choice of orbitals often changes a share by 10 to 60% of itself, and typically moves a centre by 0.1 eV, or by 0.3 for an early metal's d and 0.7 for a metal's p."}, "notes": ["Our DFT code projects the states on free atoms' orbitals, made orthogonal by Löwdin's method, and our own script averages over energy, so counts and shares are approximate.", "A shell's centre is the mean energy of the middle 80% of its filled states, over all its element's atoms, and its marks are the means around their 10% and 90% points. Its count includes its share of the bonds, so a formally empty shell has one too.", "Energies are from the Fermi level, and states are counted down to −12 eV, or −17 for Ga 4s and Ga 4p. A shell may have gaps between its marks, so its centre is a mean and needn't be a level. Weight in a distant band can pull a mark far out, and the centre too.", "Densities of states are of both spins, and are converged to about 5%, except beside narrow peaks and in dips. Those at the Fermi level are averaged over about 0.1 eV, so beside a steep edge they take in its tail.", "The rest of the states lies in shells that aren't named, such as most elements' outer s, or in no orbital, as between the atoms. Most metals' empty p shells aren't projected on, so their neighbours' counts and shares take in part of that weight."], "caution": "The crystal's structure or ground state is in some doubt; see the notes after the results.", "values": {"filled_shells": {"Pd 4d": {"electrons_per_atom": 9.3, "centre_eV": -3.48, "lower_mark_eV": -5.4, "upper_mark_eV": -1.7}, "Cu 3d": {"electrons_per_atom": 9.7, "centre_eV": -3.0, "lower_mark_eV": -4.4, "upper_mark_eV": -1.9}, "Ga 4s": {"electrons_per_atom": 1.2, "centre_eV": -7.18, "lower_mark_eV": -9.9, "upper_mark_eV": -1.6}, "Ga 4p": {"electrons_per_atom": 2.4, "centre_eV": -4.12, "lower_mark_eV": -7.9, "upper_mark_eV": -0.7}}, "states_at_the_fermi_level_per_eV_per_atom": 0.32, "mean_states_per_eV_per_atom_in_ranges_from_the_fermi_level": {"−1.5 to 0 eV": 0.39, "−0.3 to 0 eV": 0.33, "0 to 0.3 eV": 0.32, "0 to 1.5 eV": 0.25}, "shares_at_the_fermi_level_percent": {"Ga 4p": 40, "Pd 4d": 24, "Cu 3d": 11, "Ga 4s": 7, "the rest": 17}, "states_at_the_fermi_level_per_eV_per_atom_of_its_element": {"Pd 4d": 0.23, "Cu 3d": 0.11, "Ga 4s": 0.07, "Ga 4p": 0.38}}, "structure": {"cell": {"a": 8.641, "b": 4.279, "c": 5.121, "beta": 120.38}, "sites": [["Pd", "4i", 0.1748, 0, 0.2657], ["Cu", "4i", 0.5121, 0, 0.7613], ["Ga", "4i", 0.1686, 0, 0.7597]], "relaxed_in": "r²SCAN", "starting_structure": "a calculated one from the Alexandria database"}, "ground_state": {"method": "r²SCAN", "program": "our DFT code", "energy_above_hull_meV_per_atom": 87, "magnetic_order": "none"}, "notes_on_the_results": {"notes": ["Within 1.5 eV of the Fermi level the density of states, per eV and atom and averaged over about 0.1 eV, is highest (0.72) at the lower end of that range. Within 1.5 eV of the Fermi level it is lowest (0.21) at +0.75 eV.", "The remaining notes are on the crystal's structure and ground state.", "The crystal's relaxation moved far from the starting structure."]}, "run_times": {"this_property": ["Our DFT code, r²SCAN single point with density of states (6 atoms, 800 k-points, 4,860-point k-mesh for the density of states): 40 s on 16 vCPUs (Intel Xeon)."]}}